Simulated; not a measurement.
{"formula": "BaLaCuS3", "space_group": "Pnma", "property": "surface energy and band edges", "of": {"face": "(0 0 1)", "terminations": ["Ba, with S at 0.32 Å beneath it as cut", "Cu, with S at 0.45 Å beneath it as cut"]}, "method": {"name": "r²SCAN on a slab, with HSE06 for the band edges that are marked so", "program": "dft", "known_error": "In our tests on ten faces, ionisation energies were on average 0.4 eV off in HSE06 and 0.8 in r²SCAN, and up to 1.1 and 1.7 too low (MgO), and seven faces' affinities 0.3 and 0.4 eV off on average, and up to 0.9 and 1.2; the surface energy is untested."}, "notes": ["The cut breaks 7.8 Ba–S (3.13 to 3.24 Å), 2.6 Cu–S (2.33 Å) and 2.6 La–S (2.84 Å) bonds per nm², for the two new faces together.", "The slab's two sides differ, so its energy and stress are their means, and any pair of numbers is in the order of the terminations.", "The slab is bare and stoichiometric. A learned potential (PET-OMat) chose its cut and starting positions, from which r²SCAN relaxed it, with its middle held. A reconstruction may have been missed.", "The remaining notes are on the crystal's structure and ground state.", "A crystal with this formula and space group has been made, but this one began from another, predicted structure, and needn't have the same arrangement of atoms.", "r²SCAN puts Cu's and Ag's filled d levels too high, so such a compound's gap is typically 0.6 to 1.1 eV too narrow, and can close."], "caution": "The crystal's structure or ground state is in some doubt; see the notes after the results.", "values": {"mean_surface_energy_J_per_m2": 0.59, "ionisation_energy_eV": [3.5, 4.98], "electron_affinity_eV": [1.91, 3.4], "ionisation_energy_hse06_eV": [4.03, 5.47], "electron_affinity_hse06_eV": [1.84, 3.28], "mean_tensile_surface_stress_averaged_over_directions_N_per_m": 0.7, "outer_atoms_move_out_from_slab_middle_A": [{"Ba": -0.22}, {"Cu": -0.38}]}, "structure": {"cell": {"a": 9.167, "b": 4.178, "c": 15.4}, "sites": [["Ba", "4c", 0.0727, 0.25, 0.1984], ["La", "4c", 0.3016, 0.25, 0.9535], ["Cu", "4c", 0.1349, 0.25, 0.6336], ["S", "4c", 0.192, 0.25, 0.7807], ["S", "4c", 0.3426, 0.25, 0.546], ["S", "4c", 0.492, 0.25, 0.1041]], "relaxed_in": "r²SCAN", "starting_structure": "a calculated one from the Open Quantum Materials Database", "slab": {"atoms": 48, "thickness_A": 30.8, "surface_cell": {"a": 4.18, "b": 9.17, "gamma": 90.0}}}, "ground_state": {"method": "r²SCAN", "program": "dft", "energy_above_hull_meV_per_atom": 26, "magnetic_order": "none"}, "notes_on_the_results": {"notes": ["The remaining notes are on the crystal's structure and ground state.", "The crystal lies 26 meV per atom above another structure of this formula, one from the Materials Project in space group Pnma too but with its atoms arranged differently."]}, "run_times": {"this_property": ["The learned potential PET-OMat, first guess at the structure, which DFT may not use (24 atoms): 8 s on 4 vCPUs (AMD EPYC).", "The learned potential PET-OMat, screening and relaxations of candidate slabs, 3 runs (at most 128 atoms): from 77 s (1 face) to 6.3 min (13 faces) on 16 vCPUs (AMD EPYC), summing to 9.4 min.", "r²SCAN relaxation in a fixed cell, 10 runs (cell with vacuum): from 13 s (24 atoms, 8 k-points, 4 steps) to 78 s (72 atoms, 12 k-points, 6 steps) on 16 vCPUs, summing to 8.9 min.", "r²SCAN single point, 11 runs (cell with vacuum): from 32 s (48 atoms, 10 k-points) to 95 s (72 atoms, 14 k-points) on 16 vCPUs, summing to 8.7 min.", "r²SCAN single point, 9 runs: from 22 s (24 atoms, 30 k-points) to 69 s (48 atoms, 3 k-points, cell with vacuum) on 4 vCPUs (Intel Xeon), summing to 6.1 min.", "r²SCAN single point with band energies, 5 runs (bands at 21 k-points, cell with vacuum): from 1.7 min to 4.2 min (both of those: 72 atoms, 10 k-points) on 16 vCPUs, summing to 12 min.", "r²SCAN single point with band energies, 2 runs (24 atoms, bands at 1 k-point): 21 s (20 k-points) and 25 s (24 k-points) on 4 vCPUs (Intel Xeon).", "HSE06 single point (24 atoms, 24 k-points): 69 s on 32 vCPUs (Intel Xeon).", "HSE06 single point, 5 runs (cell with vacuum): from 35 s (24 atoms, 6 k-points) to 3.3 min (48 atoms, 8 k-points) on 16 vCPUs, summing to 8.2 min.", "Together these used 14 vCPU-hours.", "These runs were for 5 cuts of its faces together."]}}